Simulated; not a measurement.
{"formula": "U3Si", "space_group": "I4/mcm", "property": "relaxed structure and ground state", "method": {"name": "PBE", "program": "dft", "in_general": "The crystal is relaxed with density functional theory in a plane-wave PAW code, using PBE, a GGA functional, with spin. DFT starts from a learned potential's guess (PET-MAD or PET-OMat) where that lies near the starting structure, and from the starting structure too where the guess goes far. A few collinear magnetic orders are tried wherever a moment survives, and the relaxation keeps the starting symmetry unless such an order lowers it. All this is at 0 K, for perfectly ordered crystals, without zero-point energy, spin–orbit coupling, a Hubbard U or long-range dispersion forces.", "caveats": ["Spin–orbit coupling, which is left out, splits the 5f bands of uranium, and DFT can miss strong correlation in them, so the real states at the Fermi level may be quite different."]}, "notes": ["Uranium has no stable isotope, so this crystal is radioactive."], "values": {"volume_Å3_per_atom": 19.23, "density_g_per_cm3": 16.02, "formation_energy_eV_per_atom": -0.25, "band_gap_eV": 0.0, "magnetic_order": "none"}, "structure": {"cell": {"a": 6.009, "c": 8.522}, "sites": [["U", "4b", 0, 0.5, 0.25], ["U", "8h", 0.2218, 0.7218, 0], ["Si", "4a", 0, 0, 0.25]], "relaxed_in": "PBE", "starting_structure": "a measured one from the Crystallography Open Database", "before_relaxation": {"space_group": "I4/mcm", "cell": {"a": 6.033, "c": 8.69}, "sites": [["U", "4b", 0, 0.5, 0.25], ["U", "8h", 0.226, 0.726, 0], ["Si", "4a", 0, 0, 0.25]]}}, "measured": ["Measured at an unlisted temperature: a = 6.033 Å and c = 8.690 Å (Kimmel and Nadiv, Acta Crystallographica B 31, 1351, 1975; COD 2106537). The relaxed volume is 2.7% smaller. In the measured cell, the relaxed fractional coordinates put every atom within 0.04 Å of its measured place."], "notes_on_the_results": {"notes": ["Relaxed U₃Si: space group I4/mcm, 8 atoms in the primitive cell, 19.23 Å³ per atom, 16.02 g/cm³", "Neighbours: U1 has 8 U (4 at 2.84 and 4 at 3.18 Å) and 4 Si at 3.00 Å [cuboctahedron]. U2 has 8 U (2 at 2.84, 4 at 3.02 and 2 at 3.18 Å) and 4 Si at 3.02 Å [cuboctahedron]. Si has 12 U (4 at 3.00 and 8 at 3.02 Å) [cuboctahedron].", "Formation energy: −0.250 eV per atom, from α-U (space group Cmcm) and Si (space group Fd-3m).", "Magnetism: no moments. No lower state came from starting with parallel or opposed spins.", "Band gap (PBE): none, so it is a metal. The density of states at the Fermi level, averaged over about 0.1 eV, is 2.17 per eV per atom. Spin–orbit coupling, which is left out, splits the 5f bands of uranium, and DFT can miss strong correlation in them, so the real states at the Fermi level may be quite different."]}, "run_times": {"this_calculation": ["PBE single point, 12 runs: from 5 s (8 atoms, 200 k-points, light settings) to 4.2 min (16 atoms, 100 k-points, spin-polarised, light settings) on 4 vCPUs, summing to 12 min.", "PBE relaxation (8 atoms, 7×7×7 k-mesh, 6 steps): 59 s on 4 vCPUs (Intel Xeon).", "PBE single point with band energies (8 atoms, 7×7×7 k-mesh, bands at 145 k-points): 18 s on 4 vCPUs (AMD EPYC).", "Together these used 54 vCPU-minutes."]}}